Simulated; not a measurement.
{"formula": "RbInSe2", "space_group": "C2/c", "property": "Bader charges", "method": {"name": "r²SCAN+rVV10, with Bader's analysis of the density", "program": "our DFT code", "known_error": "In our tests on over 100 crystals, our DFT code's and VASP's mean charges of an element differed by 0.01 e in the median, and by about 0.3 e at most, in perchlorates, where our DFT code's match a calculation with all the electrons."}, "notes": ["A Bader charge is not an oxidation state: in a salt it's usually smaller, and in an alloy it also counts how the atoms share the space.", "Our own script averages the atoms' charges, and gives any maximum of the density on a bond between two like atoms of a non-metal or metalloid to those atoms.", "The remaining notes are on the crystal's structure and ground state.", "The gap in r²SCAN+rVV10 is typically 20 to 30% too narrow, by our tests."], "structure": {"cell": {"a": 11.515, "b": 11.514, "c": 16.234, "beta": 100.15}, "sites": [["Rb", "8f", 0.0343, 0.1865, 0.3899], ["Rb", "8f", 0.2167, 0.437, 0.1152], ["In", "8f", 0.1018, 0.1884, 0.6598], ["In", "8f", 0.1469, 0.4372, 0.8396], ["Se", "4e", 0, 0.4234, 0.25], ["Se", "4e", 0, 0.9506, 0.25], ["Se", "8f", 0.0479, 0.313, 0.94], ["Se", "8f", 0.2025, 0.0619, 0.5605], ["Se", "8f", 0.2365, 0.1872, 0.2505]], "relaxed_in": "r²SCAN+rVV10", "starting_structure": "a measured one from the Crystallography Open Database"}, "values": {"mean_charges_e": {"Rb": 0.82, "In": 1.13, "Se": -0.98}, "mean_basin_volumes_Å3": {"Rb": 29.5, "In": 20.7, "Se": 41.1}}, "ground_state": {"method": "r²SCAN+rVV10", "program": "our DFT code", "energy_above_hull_meV_per_atom": 0, "magnetic_order": "none"}, "run_times": {"this_property": ["Our DFT code, r²SCAN+rVV10 single point with Bader charges (32 atoms, 48 k-points): 46 s on 16 vCPUs (AMD EPYC)."]}}